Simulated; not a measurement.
{"formula": "La5Ru2Sn", "space_group": "I4/mcm", "property": "surface energy and work function", "of": {"face": "(1 0 1)", "termination": "half a plane of La, with La at 0.22 Å and Ru at 1.04 Å beneath it as cut"}, "method": {"name": "r²SCAN on a slab", "program": "dft"}, "notes": ["The cut leaves half of one plane on each side, and a face that ends in a whole plane can have very different values.", "The cut breaks 12.1 La–La (3.54 to 3.96 Å), 9.1 La–Ru (3.07 to 3.12 Å), 7.6 La–Sn (3.46 to 3.58 Å) and 1.5 Ru–Ru (3.39 Å) bonds per nm², for the two new faces together.", "The slab is bare and stoichiometric. A learned potential (PET-OMat) chose its cut and starting positions, from which r²SCAN relaxed it.", "The values leave out spin–orbit coupling."], "caution": "Some of these results are doubtful; see the notes after them.", "values": {"surface_energy_J_per_m2": null, "work_function_eV": null}, "structure": {"cell": {"a": 8.04, "c": 14.301}, "sites": [["La", "4c", 0, 0, 0], ["La", "16l", 0.162, 0.662, 0.1305], ["Ru", "8h", 0.3509, 0.8509, 0], ["Sn", "4a", 0, 0, 0.25]], "relaxed_in": "r²SCAN", "starting_structure": "a calculated one from the Alexandria database", "slab": {"atoms": 64, "thickness_A": 14.0, "surface_cell": {"a": 9.13, "b": 14.59, "gamma": 98.1}}}, "ground_state": {"method": "r²SCAN", "program": "dft", "energy_above_hull_meV_per_atom": 30, "magnetic_order": "none"}, "notes_on_the_results": {"notes": ["More than 3.5 Å below the face, neighbouring atoms move 0.6 Å against each other as the slab relaxes, so it may no longer be a piece of this crystal. So its figures are unreliable, and none is given as a value."], "on_the_method": {"known_error": "None applies, since it gives no value."}}, "run_times": {"this_property": ["The learned potential PET-OMat, first guess at the structure, which DFT may not use (16 atoms): 10 s on 4 vCPUs (AMD EPYC).", "The learned potential PET-OMat, screening and relaxations of candidate slabs, 3 runs (at most 112 atoms): from 78 s (1 face) to 6.2 min (13 faces) on 16 vCPUs (AMD EPYC), summing to 9.2 min.", "r²SCAN relaxation in a fixed cell, 7 runs (cell with vacuum): from 40 s (32 atoms, 16 k-points, 8 steps) to 8.3 min (64 atoms, 12 k-points, 10 steps) on 16 vCPUs, summing to 18 min.", "r²SCAN single point, 11 runs: from 23 s (32 atoms, 49 k-points, cell with vacuum) to 4.2 min (32 atoms, 240 k-points) on 16 vCPUs, summing to 19 min.", "Together these used 12 vCPU-hours.", "These runs were for 7 cuts of its faces together."]}}